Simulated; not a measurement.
{"formula": "GaAs", "space_group": "F-43m", "property": "point defect", "of": {"defect": "P on Ga's site"}, "method": {"name": "DD-RSH-CAM supercell at one k-point, with the atoms relaxed from where r²SCAN left them after a search in PBEsol, and corrected for its size, with r²SCAN's changes of energy in a larger supercell of 128 atoms", "program": "VASP 6.6.1, with our DFT code for the band gap and the permittivities, and pydefect 0.10.1 for the correction", "known_error": "This sort of defect wasn't checked systematically, but donors' levels deeper than 0.1 eV were 0.4 eV from measured ones on average, and anion vacancies' 0.2 eV; those tests had no larger supercell and no relaxation in the hybrid. This method failed a later check on impurities of many sorts, though it would have passed without the cases in Ge. It missed 6 of 24 measured levels, and we allowed at most a fifth. With each missed one put at a band edge, it was off by 19% of the gap on average, and a guess of mid-gap by 28%. That leaves out 82 more, which it hadn't settled or hadn't been run for. Of the 17 in hosts other than Ge it missed 3, and was off by 14%, against that guess's 25%."}, "notes": ["Only the nearest neighbours are listed, so longer bonds may be left out."], "caution": "Some of these results are doubtful; see the notes after them.", "structure": {"cell": {"a": 5.666}, "sites": [["Ga", "4a", 0, 0, 0], ["As", "4c", 0.25, 0.25, 0.25]], "relaxed_in": "r²SCAN", "starting_structure": "a measured one from the Crystallography Open Database"}, "values": {"host_band_gap_eV": 1.53, "stable_charges": [2, 1, 0], "transition_levels": [{"charges": "+2/+1", "above_valence_band_eV": 0.7, "below_conduction_band_eV": 0.83}, {"charges": "+1/0", "above_valence_band_eV": 1.0, "below_conduction_band_eV": 0.53}], "capture_of_a_carrier": {"charge_before": 2, "captures": "electron", "zero_phonon_line_eV": 0.83, "relaxation_energy_eV": 0.23, "mean_phonon_energy_meV": 24, "huang_rhys_factor": 9.9, "classical_barrier_to_nonradiative_capture_eV": 0.38, "emission_peak_if_radiative_eV": 0.6, "emission_width_at_300_K_eV": 0.27}}, "ground_state": {"method": "r²SCAN", "program": "our DFT code", "energy_above_hull_meV_per_atom": 0, "magnetic_order": "none"}, "notes_on_the_results": {"notes": ["Charges from +2 to −4 were calculated, in a supercell of 54 atoms whose images lie 12.0 Å apart. There, at one mean-value k-point, away from Γ, VASP relaxed 25 defect structures with PBEsol, and then, with r²SCAN, the best at each charge that the defect held. A relaxation stops, often at its first step in the second functional, once it is predicted to gain under 4 meV more in the first or 8 meV in the second, and that gain is counted. One that runs out of steps may have up to 50 meV left. The size correction (after Kumagai and Oba) uses a static permittivity of 13.6.", "VASP then relaxed the perfect cell and seven of the defect's structures in DD-RSH-CAM, on the same lattice. The perfect cell's atoms hardly moved. The valence-band top is the perfect cell's highest level, moved by r²SCAN's step from its k-point to the true top, and the gap of 1.5 eV is DD-RSH-CAM's by our DFT code. DD-RSH-CAM's share of exact exchange falls from 100% at short range to 9% at long range, which is the inverse of the crystal's electronic permittivity, and is half way between at 0.4 Å.", "With r²SCAN, VASP also relaxed the states that are stable or nearly so in a larger supercell, of 128 atoms whose images lie 16.0 Å apart, and corrected them likewise. That changed their energies by −0.07 eV at +2, +0.05 eV at +1, +0.09 eV at 0 and +0.20 eV at −1. DD-RSH-CAM wasn't run in that cell, and its energies at those charges are given the same changes. A still larger cell might move a level by up to as much again, either way.", "As the Fermi level rises through the gap, the defect's charge goes from +2 to +1, then 0. (+2/+1) lies 0.70 eV above the valence-band top and 0.83 eV below the conduction-band bottom. (+1/0) lies 1.00 eV above the valence-band top and 0.53 eV below the conduction-band bottom. No negative state was found to be stable in the gap (though the crossing (0/−1) lies only 0.26 eV inside the conduction band).", "Counting from the valence-band top, the study from r²SCAN's energies, in HSE06's gap of 1.4 eV, has (+2/+1) at 0.49 eV; (+1/0) at 0.85 eV. That puts (+2/+1) 0.86 eV and (+1/0) 0.50 eV below HSE06's conduction-band bottom.", "At a charge of +2, it has 4 As at 2.38 Å, where Ga had 4 As at 2.45 Å. At a charge of +1, with one unpaired electron and 64% of the atoms' spin on two As and one P, it has 4 As at 2.39 to 2.47 Å, where Ga had 4 As at 2.45 Å. At a charge of 0, it has 4 As at 2.41 to 2.52 Å, where Ga had 4 As at 2.45 Å.", "At a charge of −2 it can rearrange, but the best such structure that was found misses being stable by 0.64 eV where it comes nearest: it has 3 As at 2.37 to 2.45 Å, where Ga had 4 As at 2.45 Å (of which 1 As is now 3.03 Å away), and lies 1.0 Å off the site.", "The defect's own relaxation in DD-RSH-CAM gained 0.01 eV at +2, 0.01 eV at +1, 0.01 eV at 0, 0.02 eV at −1, 0.01 eV at −2, 0.02 eV at −3 and 0.83 eV at −4.", "At a charge of +2 the defect can capture an electron from the conduction-band bottom, which frees 0.83 eV. The atoms then move, by 2.7 amu^½ Å in mass-weighted distance, and give 0.23 eV to phonons, so the emission peaks at 0.60 eV. By the forces that set off that motion, the phonons' mean energy is 24 meV, and so the Huang–Rhys factor is 9.9. That makes the band 0.17 eV wide at half its height in the cold, and 0.27 eV at 300 K. The two states' parabolas cross 0.38 eV up, which is the classical barrier to capture without light. Any error in DD-RSH-CAM's gap passes into these energies. Stiff modes rule the phonons' mean energy, so the Huang–Rhys factor is a lower bound. This hybrid's light wasn't checked against measurement.", "The functionals r²SCAN, HSE06 and DD-RSH-CAM agree that this defect can turn positive (a donor level), and that it is stable at a charge of +2, +1 and 0. A level counts here however deep it is, and needn't dope the crystal. Of the levels that can be compared, (+2/+1) differs most: r²SCAN, HSE06 and DD-RSH-CAM put it 36%, 51% and 46% of the way up their gaps, and differ by 15% of the gap. These results aren't independent: each hybrid starts from r²SCAN's structures and spins and tries no other charge, and r²SCAN takes HSE06's band edges.", "Across a series of dopants on Ga's site in this crystal, r²SCAN, HSE06 and DD-RSH-CAM mostly agree on the trend of the levels that all three give as values. Among 19 dopants, 142 pairs of those levels have the same charges and lie at least 5% of the gap apart in some functional, and all three put 128 of these pairs in the same order. That leaves out any level that one of them doesn't settle, on which they may agree less. On whether a dopant can turn positive, negative, both or neither anywhere in the gap, they agree for 26 of the 29 whose stable charges all three give.", "The remaining notes are on the crystal's structure and ground state.", "At its size, the gap in r²SCAN is typically 20 to 40% too narrow, by our tests, and can be under half the real one."]}, "run_times": {"this_property": ["Our DFT code, r²SCAN DFPT permittivity and Born charges with their ground state (2 atoms, 8×8×8 k-mesh, further k-points of its own for the field's response): 8 s on 4 vCPUs (Intel Xeon).", "Our DFT code, RPA@r²SCAN dielectric matrix at one q-point with its ground state (2 atoms, 2×2×2 k-mesh, 408 empty bands, 150 eV screening cutoff): 3 s on 4 vCPUs (Intel Xeon).", "Our DFT code, DD-RSH-CAM single point (2 atoms, 7×7×7 k-mesh): 7 s on 16 vCPUs (Intel Xeon).", "Our DFT code, DD-RSH-CAM's screened stand-in single point with band energies (2 atoms, 7×7×7 k-mesh, bands at 1 k-point): 9 s on 16 vCPUs (Intel Xeon).", "Our DFT code, r²SCAN single point (2 atoms, 6×6×6 k-mesh): 3 s on 4 vCPUs (AMD EPYC).", "Our DFT code, HSE06 single point with band energies (2 atoms, 7×7×7 k-mesh, bands at 1 k-point): 8 s on 16 vCPUs (AMD EPYC).", "Our DFT code, r²SCAN single point with band energies (2 atoms, 7×7×7 k-mesh, bands at 4 k-points): 4 s on 4 vCPUs (AMD EPYC).", "Our DFT code, r²SCAN DFPT Γ-point phonons, permittivity and Born charges with their ground state (2 atoms, 8×8×8 k-mesh, further k-points of its own for the field's response): 16 s on 4 vCPUs (Intel Xeon).", "pydefect, finite-size charge corrections, 39 runs: 2 to 3 s each on 4 vCPUs (Intel Xeon), summing to 79 s.", "Its runs, timed or not, include those on the perfect crystal, and the semilocal search for the defect's structures."]}}